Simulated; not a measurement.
{"formula": "InSb", "space_group": "F-43m", "property": "the optical frequencies, with the atoms that move in each", "method": {"name": "lattice dynamics at Γ, starting from the crystal as relaxed in vdW-DF-cx", "program": "VASP 6.6.1", "run_in": "vdW-DF-cx", "as_run": ["VASP calculated the vibrations at Γ from displacements in vdW-DF-cx, for the relaxed crystal."], "in_general": "The harmonic frequencies at the zone centre of the primitive cell are calculated in the ground state's own method and magnetic order, for a metal or an insulator. They leave out the longitudinal shift, anharmonicity and the rest of the zone, so they can't show that a crystal is stable. Against 15 or more crystals' measurements, r²SCAN's and HSE06's highest frequency was typically 2 or 3% off, more if soft. Our DFT code gives the force constants, or VASP the forces on displaced atoms, from which our own scripts take them. The scripts impose the crystal's symmetry and the acoustic sum rule, and find the modes."}, "notes": ["VASP calculated the vibrations at Γ from displacements in vdW-DF-cx, for the relaxed crystal."], "values": {"lowest_optical_vibration_at_Γ_in_cm⁻¹": 172, "highest_vibration_at_Γ_without_the_longitudinal_shift_in_cm⁻¹": 172}, "structure": {"cell": {"a": 6.535}, "sites": [["In", "4a", 0, 0, 0], ["Sb", "4c", 0.25, 0.25, 0.25]], "relaxed_in": "vdW-DF-cx", "starting_structure": "a measured one from the Crystallography Open Database"}, "notes_on_the_results": {"notes": ["Optical vibrations at Γ in cm⁻¹: 172 (×3). Its kinetic energy is 51% In and 49% Sb.", "Each element's frequency in cm⁻¹, if one of its atoms moved in every primitive cell, all in step, with the other atoms held, as a root mean square over sites and directions: In 124 and Sb 120. The root mean square of all the frequencies at Γ, with the three acoustic ones as zero, is 122 cm⁻¹."]}, "run_times": {"this_calculation": ["VASP, vdW-DF-cx forces in one displaced cell for Γ phonons, 2 runs (2 atoms, 14×14×14 k-mesh): 94 s to 1.8 min each on 16 vCPUs."]}}